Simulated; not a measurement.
{"formula": "Ca2CrTaO6", "space_group": "P2_1/c", "property": "relaxed structure and formation energy", "method": {"name": "r²SCAN+U (U = 1 eV on Cr)", "program": "dft", "known_error": "On oxides and halides with a U in our tests, it missed measured formation enthalpies by 0.03 eV per atom and volumes by 1% on average. Its competing phases and elements may have used one too. Put on one zero, their energies agreed within 0.13 meV per atom in nine of ten, but about one magnetic run in fifty ended in another state."}, "notes": ["A learned potential took the relaxation's first steps, and DFT finished it. No distortion of lower symmetry was looked for, except any that an order of spins or orbitals brings, so the crystal may be unstable against one.", "The values with spin–orbit coupling rest on a further run, with no atom moved and the spins started along c. All the others leave it out.", "The hull is built from a list of measured and predicted phases of these elements, in the same method. Most of those were relaxed by a learned potential and then loosely by DFT, which in a few left the potential's cell as it was.", "The energies of the metals with a U, and of O₂, F₂ and Cl₂, each have a shift that is fitted to measured formation enthalpies.", "A label such as O1 counts that element's sites, in the structure's order.", "The formation energy is relative to fcc Ca, Cr's fitted energy, bcc Ta and O₂'s fitted energy.", "The relaxed crystal is itself among the listed phases, one from the Materials Project.", "In our tests on oxides, the gap in r²SCAN with a U missed measured ones by 0.5 eV on average, and was about as often too wide as too narrow.", "r²SCAN+U can choose the wrong magnetic order, or give one to a crystal that really has none."], "caution": "Some of these results are doubtful; see the notes after them.", "structure": {"cell": {"a": 5.406, "b": 5.517, "c": 9.393, "beta": 124.93}, "sites": [["Ca", "4e", 0.2383, 0.0454, 0.7486], ["Cr", "2a", 0, 0, 0], ["Ta", "2d", 0.5, 0, 0.5], ["O", "4e", 0.1639, 0.2067, 0.4574], ["O", "4e", 0.2495, 0.7088, 0.455], ["O", "4e", 0.3343, 0.0235, 0.2503]], "relaxed_in": "r²SCAN+U (U = 1 eV on Cr)", "before_relaxation": {"source": "a calculated one from the Materials Project", "space_group": "P2_1/c", "cell": {"a": 5.47, "b": 5.589, "c": 9.518, "beta": 124.95}, "sites": [["Ca", "4e", 0.238, 0.0451, 0.7484], ["Cr", "2a", 0, 0, 0], ["Ta", "2d", 0.5, 0, 0.5], ["O", "4e", 0.1638, 0.2059, 0.4563], ["O", "4e", 0.2488, 0.7098, 0.4533], ["O", "4e", 0.3378, 0.0252, 0.2513]]}}, "values": {"formation_energy_eV_per_atom": -3.204, "energy_above_hull_meV_per_atom": 0, "band_gap_eV": 2.83, "gap_is_direct": false, "least_direct_gap_eV": 2.91, "density_g_per_cm3": 5.92, "volume_Å3_per_atom": 11.48, "magnetic_order": "antiferromagnetic", "kind_of_order_is_decided_in_this_method": true, "net_moment_μB_per_formula_unit": 0.0, "formation_energy_with_spin_orbit_eV_per_atom": -3.203, "band_gap_with_spin_orbit_eV": 2.81, "dimensions_of_bonding": 3, "is_polar": false, "nearest_neighbours_Å": {"Ta–O": 1.98, "Cr–O": 1.99, "Ca–O": 2.34}, "neighbours": {"Ca": "8 O at 2.34 to 2.72 Å [2 more O at 3.12 to 3.18 Å]", "Cr": "6 O at 1.99 Å [CrO₆ octahedron]", "Ta": "6 O at 1.98 Å [TaO₆ octahedron]", "O1": "1 Ta at 1.98 Å, 1 Cr at 1.99 Å (Ta–O–Cr 153°) and 3 Ca (1 at 2.36, 1 at 2.60 and 1 at 2.68 Å)", "O2": "1 Ta at 1.98 Å, 1 Cr at 1.99 Å (Ta–O–Cr 152°) and 3 Ca (1 at 2.37, 1 at 2.58 and 1 at 2.72 Å)", "O3": "1 Ta at 1.98 Å, 1 Cr at 1.99 Å (Ta–O–Cr 152°) and 2 Ca at 2.34 and 2.43 Å"}, "shortest_distances_of_other_pairs_Å": {"Ca–Cr": 3.16, "Ca–Ta": 3.17, "Ca–Ca": 3.78, "Cr–Ta": 3.85}, "lowest_mixture_of_other_formulas": [{"formula": "Ca4Ta2O9", "space_group": "P2_1/c", "share_of_atoms": 0.375, "formation_energy_eV_per_atom": -3.431, "structure_is_from": "the Materials Project"}, {"formula": "CaCr2O4", "space_group": "Pnma", "share_of_atoms": 0.35, "formation_energy_eV_per_atom": -2.708, "structure_is_from": "the Materials Project"}, {"formula": "Ca2Ta2O7", "space_group": "P2_1", "share_of_atoms": 0.275, "formation_energy_eV_per_atom": -3.422, "structure_is_by_analogy": true}], "energy_above_that_mixture_meV_per_atom": -28}, "notes_on_the_results": {"notes": ["Through its 8 O, Ca shares faces with 1 Cr and 1 Ta, edges with 4 Ca, 2 Cr and 2 Ta, and corners with 6 Ca, 1 Cr and 1 Ta. Through its 6 O, Cr shares faces with 2 Ca, edges with 4 Ca, and corners with 2 Ca and 6 Ta. Through its 6 O, Ta shares faces with 2 Ca, edges with 4 Ca, and corners with 2 Ca and 6 Cr.", "Learned potentials relaxed some other structures of this formula and put them higher, and DFT didn't calculate them, so one may still be lower. The nearest is in space group P2_1/m, and is estimated to lie about 30 meV per atom higher.", "Occupations of the d shells' natural orbitals, out of 1 for each spin, with U = 1 eV on Cr: Cr, majority 0.98 × 3, 0.29 × 2 and minority 0.24, 0.23, 0.10 × 2, 0.09.", "The band gap is indirect, from the zone-boundary point k = (0.5, 0.5, 0) to Γ. The least direct gap lies at the zone-boundary point k = (0.5, 0.5, −0.5). Here k is in the reciprocal axes of the conventional cell."]}, "run_times": {"relaxation_and_ground_state": ["r²SCAN+U single point, 6 runs (20 atoms): from 8 s (36 k-points, light settings) to 22 s (48 k-points, spin-polarised, light settings) on 4 vCPUs (AMD EPYC), summing to 98 s.", "r²SCAN+U single point, 9 runs (spin-polarised): from 8 s (20 atoms, 36 k-points, light settings) to 32 s (40 atoms, 24 k-points, light settings) on 16 vCPUs (AMD EPYC), summing to 3.1 min.", "r²SCAN+U relaxation (20 atoms, 36 k-points, spin-polarised, 6 steps): 18 s on 16 vCPUs (AMD EPYC).", "r²SCAN+U single point with band energies, 4 runs (20 atoms, spin-polarised): from 13 s (36 k-points, bands at 12 k-points) to 57 s (200 k-points, bands at 153 k-points) on 16 vCPUs (AMD EPYC), summing to 2.3 min.", "r²SCAN+U+SOC single point with band energies (20 atoms, 36 k-points, bands at 12 k-points): 74 s on 16 vCPUs (AMD EPYC).", "Together these used 1.9 vCPU-hours."]}}